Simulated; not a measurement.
{"formula": "ScSnF7", "space_group": "P2_1", "property": "band gap under pressure", "method": {"name": "r²SCAN, from cells of slightly less and more volume with the shape and atoms relaxed, at 0 K", "program": "dft", "known_error": "In our tests of r²SCAN on nine mostly stiff crystals without moments, the gap's dE/d ln V was on average 1.0 eV from the measured one and its dE/dP 7 meV per GPa, though a soft crystal's error per GPa can be many times that."}, "notes": ["The slopes leave out spin–orbit coupling, which can change them.", "The remaining notes are on the crystal's structure and ground state.", "The gap of a halide in r²SCAN is typically 25 to 35% too narrow, by our tests."], "caution": "Some of these results are doubtful; see the notes after them.", "values": {"gap_slope_with_pressure_meV_per_GPa": null, "gap_slope_with_log_volume_eV": null, "least_direct_gap_slope_with_log_volume_eV": null, "hydrostatic_bulk_modulus_GPa": null}, "structure": {"cell": {"a": 5.666, "b": 5.449, "c": 7.939, "beta": 104.25}, "sites": [["Sc", "2a", 0.1457, 0, 0.1868], ["Sn", "2a", 0.3229, -0.0012, 0.7289], ["F", "2a", 0.0205, 0.2567, 1.0009], ["F", "2a", 0.0421, 0.7745, 0.7009], ["F", "2a", 0.1199, 0.2972, 0.7126], ["F", "2a", 0.2743, 0.9902, 0.4772], ["F", "2a", 0.3831, 0.9777, 0.9811], ["F", "2a", 0.3828, 0.7041, 0.2529], ["F", "2a", 0.4529, 0.2168, 0.2626]], "relaxed_in": "r²SCAN", "starting_structure": "a guess, made by putting other elements into another crystal's structure, and relaxing or resizing it with learned potentials"}, "ground_state": {"method": "r²SCAN", "program": "dft", "energy_above_hull_meV_per_atom": 5, "band_gap_eV": 5.96, "band_gap_with_spin_orbit_eV": 5.96, "magnetic_order": "none"}, "notes_on_the_results": {"notes": ["Under pressure the structure rearranges, with atoms moving by up to 0.14 Å, so the numbers that follow may be far off, and don't count as results. With 2% less and more volume (steps of 0.02 in ln V), and the shape and atoms relaxed, the pressure changes by +0.82 and −0.71 GPa, which is a bulk modulus of 38.2 GPa. Each 1% of volume changes a by 0.40%, b by 0.40% and c by 0.18%, and the angles too. The r²SCAN gap changes by +23 meV when squeezed and by −21 meV when stretched, so dE/d ln V is −1.08 eV and dE/dP is 28.2 meV per GPa. The gap stays direct, so the least direct gap has nearly the same slope.", "The remaining notes are on the crystal's structure and ground state.", "The crystal lies 5 meV per atom above another structure of this formula, one built by analogy with a form of SmSnF₇, in space group P2_1/c."]}, "run_times": {"this_property": ["r²SCAN relaxation in a fixed cell, 9 runs (18 atoms, 180 k-points): from 21 s (2 steps) to 47 s (5 steps) on 16 vCPUs, summing to 6.0 min.", "r²SCAN single point with band energies, 3 runs (18 atoms): from 12 s (36 k-points, bands at 44 k-points) to 14 s (36 k-points, bands at 59 k-points) on 16 vCPUs (AMD EPYC), summing to 39 s.", "Together these used 1.8 vCPU-hours."]}}